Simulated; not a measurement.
{"formula": "Fe2Ni8As", "space_group": "C2/m", "property": "Bader charges", "method": {"name": "r²SCAN, with Bader's analysis of the density", "program": "our DFT code", "known_error": "In our tests on over 100 crystals, our DFT code's and VASP's mean charges of an element differed by 0.01 e in the median, and by about 0.3 e at most, in perchlorates, where our DFT code's match a calculation with all the electrons."}, "notes": ["Sites are numbered by element in the order of the structure's list, and are given only where an element's atoms differ by 0.05 e or more.", "A Bader charge is not an oxidation state: in a salt it's usually smaller, and in an alloy it also counts how the atoms share the space.", "Our own script averages the atoms' charges, and gives any maximum of the density on a bond between two like atoms of a non-metal or metalloid to those atoms.", "Electrons between the atoms, as in an electride, count as an atom's unless the density has a maximum there.", "The remaining notes are on the crystal's structure and ground state.", "r²SCAN puts the magnetic metals Cr, Fe and Co too low in energy beside many of their compounds, so one that has been made can seem unstable, most of all where that element is among its competing phases.", "r²SCAN can give a metal moments that are too large, or that the real one lacks, and can choose the wrong order."], "structure": {"cell": {"a": 12.693, "b": 3.571, "c": 5.569, "beta": 105.09}, "sites": [["Fe", "4i", 0.2763, 0, 0.3547], ["Ni", "4i", 0.0923, 0, 0.4542], ["Ni", "4i", 0.1806, 0, 0.9108], ["Ni", "4i", 0.3573, 0, 0.8093], ["Ni", "4i", 0.455, 0, 0.2758], ["As", "2a", 0, 0, 0]], "relaxed_in": "r²SCAN", "starting_structure": "a calculated one from the Alexandria database"}, "values": {"mean_charges_e": {"Fe": 0.46, "Ni": -0.08, "As": -0.26}, "charges_of_unlike_sites_e": {"Ni1": -0.09, "Ni2": -0.1, "Ni3": -0.1, "Ni4": -0.03}, "mean_basin_volumes_Å3": {"Fe": 10.3, "Ni": 10.9, "As": 14.4}}, "ground_state": {"method": "r²SCAN", "program": "our DFT code", "energy_above_hull_meV_per_atom": 82, "magnetic_order": "ferromagnetic"}, "run_times": {"this_property": ["Our DFT code, r²SCAN single point with Bader charges (11 atoms, 800 k-points, spin-polarised): 61 s on 16 vCPUs (AMD EPYC)."]}}